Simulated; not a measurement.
{"step": "SiCl2N(C(CH3)(NCH3))(CH3)* → SiClN(C(CH3)(NCH3))(CH3)* + Cl*", "face": "CoSi₂(110)", "about": "Part of a network of reactions for the thermal atomic layer deposition of CoSi2 on itself. The slab was cut from the crystal at rev-vdW-DF2's lattice (a = 5.349 Å), and is 7.6 Å thick, with its lowest 60% of atoms held and Co and Si outermost. In rev-vdW-DF2 its surface energy is 16% above that of the lowest face that was tried, (111), at chemical potentials midway between those of the film's equilibria with its two neighbouring solids. In rev-vdW-DF2's tests of this slab with Cl, CO and an adatom, a finer k-mesh than the energies' moved an energy of adsorption by up to 0.03 eV (1.8%), a wider cell (where the site was the same) by 0.02 eV (1.3%), and more held layers by 0.03 eV (1.8%), where the percentages are of those energies' mean size.", "method": "Plane-wave PAW DFT in our DFT code. rev-vdW-DF2 made the structures and vibrations, from starts that learned potentials proposed, and r²SCAN+rVV10, optB88-vdW and RPBE are single points on those structures. optB88-vdW is close kin to rev-vdW-DF2, so their agreement shows little, and RPBE has no dispersion, so it binds large fragments too weakly. A star marks what is adsorbed. Each fragment is alone in its cell on a clean face, where a film that grows is crowded and rough. Energies are electronic, with no zero-point energy unless they say so. The slab is Co30Si60, with its lowest 54 atoms held, in a cell of 1.21 nm² by 25 Å, with a dipole correction. Its k-mesh is 2×2 shifted for structures and 3×3 shifted for energies, which are extrapolated from a Gaussian smearing of 0.2 eV. Each energy had a search for lower electronic states. rev-vdW-DF2's also tested for a magnet, and the other methods have spin only where it found one. Wavenumbers are with the slab held still, so by the reduced mass the stretch of a bond to one of its atoms is too low, by up to about half where that atom is much the lighter. Reactants and products are each at their lowest found, and apart, from runs that aren't among those timed here. Atoms count as bonded within 1.22 times the sum of their covalent radii plus 0.1 Å, and hollows of different stacking aren't told apart.", "search": "The learned potential PET-MAD began 18 scans and 40 guesses with the bonds half made, and refined the lowest, which it also tried at 24 other places. Another learned potential climbed from 32 copies of the lowest tops. DFT tried 2 of the lowest paths, and a lower one may exist. Moves between sites and conformers are taken to be faster than the step. One calculator jumped between all these structures, which is the likely cause of any warning on its trajectory's energy.", "known_errors": ["Against 15 barriers of small molecules on Ru, Rh, Ir and NiAl, derived from measurements (three are those of functionals that match molecular beams, one of them RPBE), the mean absolute error was 0.41 eV (46% of the mean size) in rev-vdW-DF2, 0.50 (55%) in r²SCAN+rVV10, 0.35 (39%) in optB88-vdW and 0.16 (18%) in RPBE. On average rev-vdW-DF2 put the 7 from the gas 0.56 eV (77%) too low, the 5 splittings on the surface 0.29 eV (31%) too low and the 3 recombinations 0.28 eV (22%) too high. In rev-vdW-DF2, 29 differences between them of over 0.2 eV (0.87 on average) were 58% off, and 86% had the right sign. So rev-vdW-DF2 missed our pass mark (0.2 eV and 25%, with differences under 50% off and 85% right in sign). RPBE met it. Trends between faces are barely tested. No measured case had a halogen, a precursor or a large ligand, or was on Mo or a silicide.", "A random 162 steps were searched again on PET-MAD alone, about three times as hard and from another seed. In rev-vdW-DF2 its top was over 0.1 eV lower (about 14% of a typical barrier) in 24, and that much higher in 11. Only 10 of the lower ones were converged saddles that lead to the products, and those were at most 0.5 eV lower.", "As a test of the program alone, VASP made r²SCAN+rVV10 single points on the same structures for 1099 steps of smaller fragments without spin. Its barriers differed from our DFT code's by a mean 0.004 eV (0.6% of their mean size), and by at most 0.03."], "outcome": "The top is a saddle that was converged on DFT's forces, with a negative curvature along its mode. DFT relaxations from its two sides gave the structures before and after it. Those could stop at 0.05 eV/Å, so either may be a shelf and no true minimum.", "top_above_the_reactants_eV": {"rev-vdW-DF2": 0.33, "r²SCAN+rVV10": 0.47, "optB88-vdW": 0.23, "RPBE": 0.16, "range": "0.31 eV, 104% of their mean size (0.24 eV without RPBE)"}, "reaction_energy_eV": {"rev-vdW-DF2": 0.06, "r²SCAN+rVV10": 0.14, "optB88-vdW": -0.05, "RPBE": -0.12, "range": "0.26 eV, of values near zero (0.19 eV without RPBE)", "signs": "differ"}, "rates": {"about": "By transition-state theory, at kT/h over the highest in free energy of the top and the two sides, with no tunnelling, diffusion or count of equivalent paths. Where two fragments meet, a constant is per site, and is to be multiplied by both coverages. The adsorbate's atoms vibrate harmonically on a rigid slab, with imaginary modes and those under 50 cm⁻¹ raised to that, which understates the entropy of what is loosely bound.", "°C": [200, 300, 400], "forward": {"rev-vdW-DF2_zero_point_change_to_the_top_eV": -0.03, "rev-vdW-DF2_prefactor_over_the_top_at_300_°C_per_s": "9.1e+12", "log10_rate_constant_per_s": {"rev-vdW-DF2": [9.7, 10.3, 10.7], "r²SCAN+rVV10": [8.2, 9.0, 9.7], "optB88-vdW": [10.8, 11.2, 11.5], "RPBE": [11.6, 11.8, 12.0], "range": [3.4, 2.8, 2.3], "range_without_RPBE": [2.6, 2.2, 1.8]}}, "backward": {"rev-vdW-DF2_zero_point_change_to_the_top_eV": 0.0, "rev-vdW-DF2_prefactor_over_the_top_at_300_°C_per_s": "1.7e+12", "log10_rate_constant_per_s": {"rev-vdW-DF2": [9.4, 9.9, 10.2], "r²SCAN+rVV10": [8.7, 9.3, 9.7], "optB88-vdW": [9.3, 9.8, 10.1], "RPBE": [9.2, 9.7, 10.1], "range": [0.7, 0.6, 0.5], "range_without_RPBE": [0.7, 0.6, 0.5]}}}, "in_rev-vdW-DF2": {"apart": {"SiCl2N(C(CH3)(NCH3))(CH3)*": "N to 1 Co and 1 Si; C to 1 Co; N to 1 Si; Si to 1 Co and 1 Si", "SiClN(C(CH3)(NCH3))(CH3)*": "N to 1 Si; C to 1 Si; Si to 1 Co and 1 Si", "Cl*": "Cl to 1 Co and 1 Si"}, "along_the_path": {"before": {"eV_against_the_top_on_the_structures_mesh": -0.01, "parting_Si16–Cl17_Å": 2.14, "bonded": "N to 1 Si; C to 1 Si; Si to 1 Co"}, "top": {"eV_against_the_top_on_the_structures_mesh": 0.0, "parting_Si16–Cl17_Å": 2.24, "bonded": "N to 1 Si; C to 1 Si; Si to 1 Co"}, "after": {"eV_against_the_top_on_the_structures_mesh": -0.19, "parting_Si16–Cl17_Å": 3.52, "bonded": "N to 1 Si; C to 1 Si; Si to 1 Co and 1 Si; Cl to 1 Si"}}, "at_the_top": {"bonds_to_the_slab_Å": {"N5–Si(s)": [1.75], "C6–Si(s)": [2.01], "Si16–Co(s)": [2.19]}, "own_bonds_Å": {"C1–N5": 1.46, "N5–C6": 1.48, "C6–C7": 1.53, "C6–N11": 1.47, "N11–C12": 1.47, "N11–Si16": 1.74, "Si16–Cl17": 2.24, "Si16–Cl18": 2.1}, "bader_charge_e": -1.33, "bader_charges_e": {"C1": 0.33, "N5": -1.38, "C6": 0.08, "C7": 0.01, "N11": -1.4, "C12": 0.32, "Si16": 2.06, "Cl17": -0.7, "Cl18": -0.75}, "work_function_eV": {"clean": 5.09, "with_it": 4.79}, "d_band_centre_of_the_bonded_atoms_when_clean_eV": -1.17, "largest_move_of_a_slab_atom_Å": 0.17, "wavenumbers_cm-1": "5i 60 67 85 92 118 147 152 179 198 223 243 265 271 281 294 311 339 369 390 445 516 519 633 743 826 880 1003 1025 1050 1074 1085 1098 1110 1162 1200 1340 1383 1403 1410 1419 1428 1448 1450 1463 2904 2919 2926 2967 2983 2988 3003 3010 3037", "structure_Å": "C1 0.00 0.00 2.79; H2 -1.04 -0.15 2.45; H3 0.08 1.02 3.19; H4 0.21 -0.72 3.60; N5 0.92 -0.17 1.67; C6 2.37 -0.04 1.94; C7 2.91 -1.34 2.54; H8 2.44 -1.56 3.51; H9 2.68 -2.18 1.87; H10 4.00 -1.29 2.68; N11 2.69 1.11 2.80; C12 2.76 0.88 4.26; H13 1.87 0.36 4.62; H14 3.65 0.31 4.55; H15 2.80 1.86 4.76; Si16 3.66 2.38 2.12; Cl17 5.75 1.77 2.65; Cl18 3.44 4.03 3.40; Si(s) 0.39 -0.56 0.04; Si(s) 3.07 0.32 0.09; Co(s) 3.61 2.59 -0.06"}}, "run_times": ["a search for a fragment's poses with the learned potential PET-MAD (108 atoms): 1,603 s on 16 vCPUs (Intel Xeon).", "a search for a step's saddles with the learned potential PET-MAD (108 atoms): 1,186 s on 16 vCPUs (AMD EPYC).", "rev-vdW-DF2 search for a saddle and its ends in our DFT code, with the learned potential PET-MAD choosing the steps (108 atoms): 990 s on 16 vCPUs (Intel Xeon).", "rev-vdW-DF2 relaxation of a slab in our DFT code (90 atoms): 25 s on 16 vCPUs (AMD EPYC).", "rev-vdW-DF2 single point on a slab in our DFT code, with a search for lower electronic states, 3 runs (90 to 108 atoms): 59 to 503 s each on 16 vCPUs (AMD EPYC, Intel Xeon).", "r²SCAN+rVV10 single point on a slab in our DFT code, with a search for lower electronic states, 2 runs (90 to 108 atoms): 132 to 275 s each on 16 vCPUs (AMD EPYC).", "optB88-vdW single point on a slab in our DFT code, with a search for lower electronic states, 2 runs (90 to 108 atoms): 97 to 154 s each on 16 vCPUs (Intel Xeon).", "RPBE single point on a slab in our DFT code, with a search for lower electronic states, 2 runs (90 to 108 atoms): 38 to 50 s each on 16 vCPUs (AMD EPYC).", "searches for saddles and their ends with a learned potential, and not DFT (108 atoms): 45 s on one shared H100.", "rev-vdW-DF2 force constants of an adsorbate by finite differences in our DFT code, 3 runs (108 atoms): 850 to 1,865 s each on 16 vCPUs (AMD EPYC, Intel Xeon)."]}